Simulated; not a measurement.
{"formula": "MnPdAu2", "space_group": "P4/mmm", "property": "orbital make-up of the electronic states", "method": {"name": "r²SCAN, with Löwdin's projections of the states", "program": "our DFT code", "known_error": "In our tests on 61 crystals, our DFT code and VASP agreed within 0.05 eV on a centre and 1 point on a share nine times in ten, but another choice of orbitals often changes a share by 10 to 60% of itself, and typically moves a centre by 0.1 eV, or by 0.3 for an early metal's d and 0.7 for a metal's p."}, "notes": ["Our DFT code projects the states on free atoms' orbitals, made orthogonal by Löwdin's method, and our own script averages over energy, so counts and shares are approximate.", "A shell's centre is the mean energy of the middle 80% of its filled states, over all its element's atoms, and its marks are the means around their 10% and 90% points. Its count includes its share of the bonds, so a formally empty shell has one too.", "Energies are from the Fermi level, and states are counted down to −12 eV. A shell may have gaps between its marks, so its centre is a mean and needn't be a level. Weight in a distant band can pull a mark far out, and the centre too.", "Densities of states are of both spins, and are converged to about 5%, except beside narrow peaks and in dips. Those at the Fermi level are averaged over about 0.1 eV, so beside a steep edge they take in its tail.", "These states are calculated without spin–orbit coupling, which would split Au 5d.", "The remaining notes are on the crystal's structure and ground state.", "r²SCAN can give a metal moments that are too large, or that the real one lacks, and can choose the wrong order."], "caution": "Some of these results are doubtful; see the notes after them.", "values": {"filled_shells": {"Mn 3d": {"electrons_per_atom": 5.5, "centre_eV": -3.4, "lower_mark_eV": -5.6, "upper_mark_eV": -1.8}, "Pd 4d": {"electrons_per_atom": 9.5, "centre_eV": -2.4, "lower_mark_eV": -5.2, "upper_mark_eV": -1.1}, "Au 5d": {"electrons_per_atom": 9.7, "centre_eV": -4.73, "lower_mark_eV": -6.2, "upper_mark_eV": -2.4}}, "states_at_the_fermi_level_per_eV_per_atom": 0.28, "mean_states_per_eV_per_atom_in_ranges_from_the_fermi_level": {"−1.5 to 0 eV": 0.67, "−0.3 to 0 eV": 0.29, "0 to 0.3 eV": 0.3, "0 to 1.5 eV": 0.39}, "shares_at_the_fermi_level_percent": {"Pd 4d": 19, "Mn 3d": 16, "Au 5d": 10, "the rest": 55}, "states_at_the_fermi_level_per_eV_per_atom_of_its_element": {"Mn 3d": 0.18, "Pd 4d": 0.21, "Au 5d": 0.056}}, "structure": {"cell": {"a": 3.409, "c": 5.63}, "sites": [["Mn", "1a", 0, 0, 0], ["Pd", "1b", 0, 0, 0.5], ["Au", "2h", 0.5, 0.5, 0.2463]], "relaxed_in": "r²SCAN", "starting_structure": "a calculated one from the Alexandria database"}, "ground_state": {"method": "r²SCAN", "program": "our DFT code", "energy_above_hull_meV_per_atom": 51, "magnetic_order": "ferromagnetic"}, "notes_on_the_results": {"notes": ["Within 1.5 eV of the Fermi level the density of states, per eV and atom and averaged over about 0.1 eV, is highest (1.39) at −1.25 eV. Within 1.5 eV of the Fermi level it is lowest (0.24) at −0.50 eV.", "The rest of the states lies in shells that aren't named, such as most elements' outer s, or in no orbital, as between the atoms. At the Fermi level it is so large that the named shells are a poor description. Most metals' empty p shells aren't projected on, so their neighbours' counts and shares take in part of that weight.", "The remaining notes are on the crystal's structure and ground state.", "The crystal lies 51 meV per atom above another structure of this formula, one from OQMD in space group I-4m2."]}, "run_times": {"this_property": ["Our DFT code, r²SCAN single point with density of states (4 atoms, 700 k-points, 4,332-point k-mesh for the density of states, spin-polarised): 1.8 min on 4 vCPUs (Intel Xeon)."]}}